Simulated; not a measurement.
{"formula": "Y5Cu2", "space_group": "C2/c", "property": "plasma frequency and Fermi velocity", "method": {"name": "r²SCAN", "program": "The DFT code and BoltzTraP2 26.3.1", "known_error": "In our tests on 28 metals, its plasma frequencies missed the measured ones by 13% in the median and were mostly too high, most of all in the magnets Fe and FeSn, at 1.7 and 2.6 times the measured."}, "notes": ["BoltzTraP2 interpolated the bands from 1188 irreducible k-points. The sums over the Fermi surface are at 300 K, without spin–orbit coupling. The plasma frequency is Drude's, unscreened. All electrons are taken to have one mean free path λ, which isn't calculated. Correlations that make electrons heavier are left out."], "structure": {"cell": {"a": 16.574, "b": 6.582, "c": 6.879, "beta": 95.96}, "sites": [["Y", "4e", 0, 0.0563, 0.25], ["Y", "8f", 0.0948, 0.3892, 0.9396], ["Y", "8f", 0.2184, 0.0589, 0.3031], ["Cu", "8f", 0.1092, 0.2066, 0.5587]], "relaxed_in": "r²SCAN", "starting_structure": "a calculated one from the Alexandria database"}, "values": {"plasma_frequency_eV": 1.45, "rms_fermi_velocity_1e5_m_per_s": 1.62, "resistivity_times_mean_free_path_1e-16_ohm_m2": 40.7, "lowest_plasma_frequency_eV": 1.18, "highest_plasma_frequency_eV": 1.78, "resistivity_times_mean_free_path_along_best_axis_1e-16_ohm_m2": 28.3, "resistivity_times_mean_free_path_along_worst_axis_1e-16_ohm_m2": 57.4}, "ground_state": {"method": "r²SCAN", "program": "dft", "energy_above_hull_meV_per_atom": 18, "magnetic_order": "none"}, "notes_on_the_results": {"notes": ["The plasma frequency is 1.78 eV at 5° from c, 1.32 at 5° from the normal to the bc plane and 1.18 along b, with a root mean square of 1.45. On their own k-mesh, these sums have 0.82 states per eV and atom at the Fermi level.", "The resistivity times λ is 28.3 × 10⁻¹⁶ Ω m² at 5° from c, 47.8 at 5° from the normal to the bc plane and 57.4 along b, with a harmonic mean of 40.7."]}, "run_times": {"this_property": ["r²SCAN single point with band energies, 8 runs (14 atoms, 120 k-points): from 15 s (bands at 57 k-points) to 39 s (bands at 594 k-points) on 16 vCPUs (AMD EPYC), summing to 3.7 min.", "BoltzTraP2, band interpolation and Boltzmann transport, 4 runs (14 atoms, 10 bands): from 3 s (57 irreducible k-points) to 7 s (1,188 irreducible k-points) on 4 vCPUs (AMD EPYC), summing to 16 s.", "Together these used 61 vCPU-minutes."]}}